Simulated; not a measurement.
{"formula": "Ca2CuGeSi2", "space_group": "Fmmm", "property": "orbital make-up of the electronic states", "method": {"name": "r²SCAN, with Löwdin's projections of the states", "program": "our DFT code", "known_error": "In our tests on 61 crystals, our DFT code and VASP agreed within 0.05 eV on a centre and 1 point on a share nine times in ten, but another choice of orbitals often changes a share by 10 to 60% of itself, and typically moves a centre by 0.1 eV, or by 0.3 for an early metal's d and 0.7 for a metal's p."}, "notes": ["Our DFT code projects the states on free atoms' orbitals, made orthogonal by Löwdin's method, and our own script averages over energy, so counts and shares are approximate.", "A shell's centre is the mean energy of the middle 80% of its filled states, over all its element's atoms, and its marks are the means around their 10% and 90% points. Its count includes its share of the bonds, so a formally empty shell has one too.", "Energies are from the Fermi level, and states are counted down to −12 eV, or −17 for Ge 4s, Ge 4p and Si 3p. A shell may have gaps between its marks, so its centre is a mean and needn't be a level. Weight in a distant band can pull a mark far out, and the centre too.", "Densities of states are of both spins, and are converged to about 5%, except beside narrow peaks and in dips. Those at the Fermi level are averaged over about 0.1 eV, so beside a steep edge they take in its tail.", "The rest of the states lies in shells that aren't named, such as most elements' outer s, or in no orbital, as between the atoms. Most metals' empty p shells aren't projected on, so their neighbours' counts and shares take in part of that weight.", "The empty d shell of Ca is projected on for the shares, and not for the counts.", "The d shell of Ca is wide enough to take in part of the neighbours' states, so its weight at the Fermi level can be too high."], "structure": {"cell": {"a": 8.106, "b": 8.691, "c": 14.028}, "sites": [["Ca", "8f", 0.25, 0.25, 0.25], ["Ca", "8h", 0, 0.2447, 0], ["Cu", "8i", 0, 0, 0.3368], ["Ge", "8i", 0, 0, 0.1688], ["Si", "16n", 0.2433, 0, 0.4171]], "relaxed_in": "r²SCAN", "starting_structure": "a calculated one from the Open Quantum Materials Database"}, "values": {"filled_shells": {"Cu 3d": {"electrons_per_atom": 9.8, "centre_eV": -3.58, "lower_mark_eV": -4.4, "upper_mark_eV": -2.6}, "Ge 4s": {"electrons_per_atom": 1.4, "centre_eV": -9.09, "lower_mark_eV": -11.0, "upper_mark_eV": -3.9}, "Ge 4p": {"electrons_per_atom": 3.6, "centre_eV": -2.96, "lower_mark_eV": -6.8, "upper_mark_eV": -0.8}, "Si 3p": {"electrons_per_atom": 3.5, "centre_eV": -3.04, "lower_mark_eV": -7.0, "upper_mark_eV": -0.8}}, "states_at_the_fermi_level_per_eV_per_atom": 0.13, "mean_states_per_eV_per_atom_in_ranges_from_the_fermi_level": {"−1.5 to 0 eV": 0.35, "−0.3 to 0 eV": 0.19, "0 to 0.3 eV": 0.15, "0 to 1.5 eV": 0.28}, "shares_at_the_fermi_level_percent": {"Ca 3d": 36, "Si 3p": 35, "Ge 4p": 13, "Cu 3d": 4, "the rest": 11}, "states_at_the_fermi_level_per_eV_per_atom_of_its_element": {"Ca 3d": 0.14, "Cu 3d": 0.032, "Ge 4s": 0.002, "Ge 4p": 0.1, "Si 3p": 0.14}}, "ground_state": {"method": "r²SCAN", "program": "our DFT code", "energy_above_hull_meV_per_atom": 0, "magnetic_order": "none"}, "notes_on_the_results": {"notes": ["Within 1.5 eV of the Fermi level the density of states, per eV and atom and averaged over about 0.1 eV, is highest (0.50) at −1.05 eV. Within 1.5 eV of the Fermi level it is lowest (0.12) at +0.05 eV."]}, "run_times": {"this_property": ["Our DFT code, r²SCAN single point with density of states, 2 runs (12 atoms, 7×7×7 k-mesh, 12×12×12 k-mesh for the density of states): 37 to 38 s each on 16 vCPUs (AMD EPYC).", "Of these, the runs added for the analysis of the shells (methods run: r²SCAN) used 10 vCPU-minutes.", "Of these, the runs added for the analysis of the Fermi level (methods run: r²SCAN) used 9.9 vCPU-minutes.", "A calculation may also rest on runs that weren't added for it."]}}